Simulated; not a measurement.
{"film": "amorphous InGaZnO₄ (cooled at 270 K/ps)", "defect": "an oxygen vacancy", "method": "Plane-wave PAW DFT in VASP 6.6.1, with the potentials In_d, Ga_d_GW, Zn, O and H, at 450 eV, in a periodic amorphous cell of about 72 metal atoms, made self-consistent at the one k-point (¼, ¼, ¼). Each run begins with a rough one in PBEsol, which in a charged cell gives a BRMIX warning, as it starts from neutral atoms. Every run is a single point at a structure that r²SCAN relaxed in our DFT code, in a cell that a learned potential had quenched. A defect's structure is a minimum from a search about one site. It needn't be the lowest there, nor its charge the stable one. The cell has one defect for about 100 O, and a uniform background cancels any charge. Its O are matched to the perfect film's by the least movement, which also names any vacant site, and a distance from the defect is from the nearest of that site and its H. The O K edge is the absorption of X-rays by one O's 1s electron, in the dipole approximation, as the mean of three polarisations. The cell is made self-consistent, without spin, with a whole 1s electron or half of one taken from that O and from the cell, in the meta-GGA r²SCAN or LAK. With that density held, the empty levels are found at four special k-points. A line's energy is its level, plus the cost in total energy of the whole hole in the same functional, plus one constant for each method, which puts crystalline ZnO's highest peak at 537.6 eV, the median of seven published spectra, which span 1.1 eV. Lines are Gaussians, 1 eV wide at half height, and there are no vibrations or excitations of a second electron. Everything is for 528 to 548 eV. The edge is where the cross-section first reaches 0.25 Mb, the mean energy is weighted by it, and a peak is a maximum that stands out by 3% of the highest. An initial-state shift is the depth of r²SCAN's 1s level with no hole, less the mean in the perfect cell. For that, the levels of the half of the atoms that lie furthest from the defect are aligned with the perfect cell's. The O is the hydroxyl's, or at a vacancy the one within 4 Å whose level the vacancy changes most, up or down. It's compared with the O at the same site of the perfect film. A film's spectrum would be the mean over all its O. The initial-state shifts aren't corrected for the charged defect's periodic images or background. In, Ga and Zn count as bonded to O within 2.65, 2.35 and 2.5 Å, and to H within 2.45, 2.2 and 2.25, and H to O within 1.3.", "film's_making": "The film is modelled by 8 cubic, periodic and stoichiometric cells of 168 atoms, with no surface and no hydrogen of their own. A learned potential cooled each from a melt, at 270 K/ps from 1,900 to 700 K, at no pressure. r²SCAN relaxed the cells to zero pressure, though a cube keeps a shear stress of about 1 GPa, and aged them: it put a vacancy (neutral, and +2) or a proton at each O, or a hydride beside each metal atom, relaxed, undid that and relaxed again, and kept any form that was over 0.04 eV lower with no O–O or metal–metal bond. A wider search can still find lower ones. A sputtered or ALD film isn't made so, and its structure may differ.", "known_errors": "At three sites in r²SCAN with a whole hole, a 3×3×3 mesh in place of the four k-points changed the cross-section by 1% on average, and moved the edge and peaks by at most 0.1 eV, though a faint peak can come or go. No larger cell was tried, and no second code has repeated a spectrum.", "lab_check": "Six measured peaks of crystalline β-Ga₂O₃, In₂O₃ and Mg(OH)₂ were compared with our nearest ones. On the scale that we had fixed beforehand, from the highest peaks of ZnO and MgO, r²SCAN's with a whole hole were 1.0 eV off on average, or 30% of the peaks' spacing, which misses our bar of 15%. That matched different peaks of MgO, so after seeing the spectra we set the scale here on ZnO alone. On it the miss is 0.5 eV (15%) with a whole hole in either functional, which is no fresh test. Half a hole does as well on the oxides, but gives no separate first peak in the hydroxide. The heights weren't checked, and we found no measured spectrum of a film like these or of a defect.", "series": "O K edges: oxygen vacancies in amorphous InGaZnO₄ (cooled at 270 K/ps)", "cell": {"name": "cell 3, site 101, from a later search", "atoms_with_no_defect": "In24 Ga24 Zn24 O96", "side_Å": 13.01, "film's_density_g/cm³": 5.75}, "charge": "+2", "metals_about_the_vacant_site_in_the_perfect_film": "InGa2", "atoms_within_4_Å_of_the_defect_or_described_below,_by_their_numbers_in_this_cell,_xyz_in_Å": "the vacant site: 0.00 0.00 0.00; O 93: 1.01 -1.14 0.03; Ga 45: -0.04 -1.07 1.63; In 9: -0.35 -1.04 -1.74; O 123: 0.07 0.63 2.25; O 101: -1.11 0.93 -2.03; In 12: 2.79 0.08 0.10; O 102: 1.98 2.04 0.49; Ga 33: 0.73 2.28 1.79; O 84: -1.42 -2.26 1.36; O 98: -2.48 -1.31 -1.25; Ga 46: -2.78 0.58 -1.34; O 152: -0.28 -3.16 -1.26; O 160: -2.98 1.68 0.15; Zn 61: 1.20 -3.29 -0.03; O 133: 0.76 -2.10 2.95; O 115: -0.82 3.28 1.59; O 113: 0.64 -1.24 -3.51; O 148: 3.12 0.22 -2.11; Ga 35: -2.01 3.34 0.16", "about_this_form": ["A wider search in r²SCAN has since found a lower form at this site and charge."], "O": "atom 93", "is": "the most changed O within 4 Å", "neighbours_(and_how_many_O_each_metal_has)": "Ga at 1.92 Å (4 O), Zn at 2.16 Å (4 O), In at 2.16 Å (6 O), In at 2.23 Å (5 O)", "from_the_defect_Å": 1.53, "in_the_perfect_film": "Zn at 1.94 Å (4 O), Ga at 1.95 Å (5 O), In at 2.15 Å (6 O), In at 2.24 Å (6 O)", "moved_from_there_Å": 1.38, "initial-state_shift_in_r²SCAN_eV": 1.28, "of_which_the_change_from_the_perfect_film_eV": 0.83, "absorption_in_the_perfect_film": {"cross-section_in_Mb_at_every_0.5_eV_from_528_eV": {"r²SCAN, whole hole": "0.00 0.00 0.00 0.00 0.00 0.00 0.01 0.06 0.20 0.40 0.65 0.82 0.84 0.90 0.95 0.89 0.86 0.90 0.85 0.73 0.68 0.64 0.66 0.71 0.72 0.67 0.61 0.53 0.46 0.46 0.48 0.41 0.32 0.27 0.26 0.27 0.25 0.24 0.25 0.25 0.25", "r²SCAN, half a hole": "0.00 0.00 0.00 0.00 0.00 0.01 0.04 0.12 0.25 0.44 0.64 0.80 0.85 0.81 0.82 0.90 1.02 1.04 0.93 0.86 0.83 0.84 0.86 0.89 0.91 0.89 0.82 0.69 0.61 0.64 0.59 0.48 0.38 0.34 0.33 0.32 0.29 0.29 0.28 0.27 0.29", "LAK, whole hole": "0.00 0.00 0.00 0.00 0.00 0.00 0.02 0.08 0.22 0.41 0.64 0.80 0.82 0.86 0.90 0.86 0.88 0.90 0.79 0.65 0.63 0.60 0.64 0.70 0.70 0.65 0.58 0.52 0.46 0.46 0.46 0.40 0.32 0.27 0.26 0.26 0.24 0.23 0.25 0.24 0.25"}, "peaks_in_eV_(and_Mb)": {"r²SCAN, whole hole": "534.9 (0.95), 536.5 (0.90), 539.8 (0.72), 542.9 (0.49)", "r²SCAN, half a hole": "533.9 (0.85), 536.3 (1.05), 540.0 (0.91)", "LAK, whole hole": "534.9 (0.90), 536.4 (0.91), 539.7 (0.70)"}, "edge_eV": {"r²SCAN, whole hole": 532.15, "r²SCAN, half a hole": 531.99, "LAK, whole hole": 532.09}, "mean_energy_eV": {"r²SCAN, whole hole": 538.45, "r²SCAN, half a hole": 538.72, "LAK, whole hole": 538.44}}, "absorption_with_the_defect": {"cross-section_in_Mb_at_every_0.5_eV_from_528_eV": {"r²SCAN, whole hole": "0.00 0.00 0.00 0.00 0.00 0.00 0.00 0.02 0.11 0.44 0.95 1.19 1.21 1.12 0.93 0.79 0.77 0.76 0.80 0.88 0.87 0.73 0.58 0.48 0.45 0.42 0.35 0.32 0.33 0.34 0.33 0.34 0.33 0.30 0.27 0.27 0.28 0.28 0.28 0.29 0.31", "r²SCAN, half a hole": "0.00 0.00 0.00 0.00 0.00 0.00 0.01 0.05 0.19 0.51 0.84 1.02 1.16 1.21 1.08 0.95 0.90 0.86 0.90 1.05 1.20 1.12 0.83 0.69 0.64 0.51 0.43 0.42 0.43 0.42 0.43 0.42 0.38 0.34 0.32 0.32 0.32 0.31 0.31 0.32 0.33", "LAK, whole hole": "0.00 0.00 0.00 0.00 0.00 0.00 0.01 0.03 0.15 0.53 0.99 1.18 1.19 1.06 0.88 0.75 0.73 0.75 0.82 0.86 0.81 0.66 0.52 0.45 0.43 0.40 0.34 0.32 0.32 0.33 0.33 0.34 0.33 0.30 0.27 0.27 0.27 0.27 0.28 0.29 0.30"}, "peaks_in_eV_(and_Mb)": {"r²SCAN, whole hole": "533.9 (1.22), 537.7 (0.89)", "r²SCAN, half a hole": "534.4 (1.21), 538.1 (1.21)", "LAK, whole hole": "533.8 (1.20), 537.5 (0.87)"}, "edge_eV": {"r²SCAN, whole hole": 532.27, "r²SCAN, half a hole": 532.13, "LAK, whole hole": 532.18}, "mean_energy_eV": {"r²SCAN, whole hole": 538.05, "r²SCAN, half a hole": 538.27, "LAK, whole hole": 537.99}}, "change_from_the_perfect_film_eV": {"edge": {"r²SCAN, whole hole": 0.13, "r²SCAN, half a hole": 0.14, "LAK, whole hole": 0.09}, "mean energy": {"r²SCAN, whole hole": -0.4, "r²SCAN, half a hole": -0.45, "LAK, whole hole": -0.44}}, "run_times": ["r²SCAN ground state, with core levels and field gradients, in VASP, 2 runs (167 to 168 atoms): 626 to 773 s each on 16 vCPUs (AMD EPYC, Intel Xeon).", "r²SCAN single point with a core hole, and its absorption at that density, in VASP, 2 runs (167 to 168 atoms): 1,640 to 2,497 s each on 16 vCPUs (Intel Xeon).", "r²SCAN single point with half a core hole, and its absorption at that density, in VASP, 2 runs (167 to 168 atoms): 1,631 to 2,490 s each on 16 vCPUs (AMD EPYC).", "LAK single point with a core hole, and its absorption at that density, in VASP, 2 runs (167 to 168 atoms): 2,076 to 3,468 s each on 16 vCPUs (AMD EPYC, Intel Xeon).", "LAK ground state, with core levels and field gradients, in VASP, 2 runs (167 to 168 atoms): 549 to 870 s each on 16 vCPUs (AMD EPYC, Intel Xeon)."]}